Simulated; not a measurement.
{"formula": "K3ScPu2S6", "space_group": "C2/m", "property": "relaxed structure and formation energy", "method": {"name": "r²SCAN+rVV10", "program": "dft", "known_error": "On compounds of Pa to Cm in our tests, with or without rVV10, it missed over 50 measured formation enthalpies by 0.07 to 0.08 eV per atom and 147 volumes by 2.2% on average."}, "notes": ["A learned potential took the relaxation's first steps, and DFT finished it. No distortion of lower symmetry was looked for, except any that an order of spins or orbitals brings, so the crystal may be unstable against one.", "The values with spin–orbit coupling rest on a further run, with no atom moved and the spins started along c. All the others leave it out. With Pa to Cm we haven't tested the coupling's effect on the formation energy against measurement, and it can differ much between functionals and between programs.", "The hull is built from a list of measured and predicted phases of these elements, in the same method. Most of those were relaxed by a learned potential and then loosely by DFT, which in a few left the potential's cell as it was.", "In our tests the cohesive energies of 22 transition metals missed by 0.4 eV per atom on average, and a compound carries its elements' errors in proportion.", "In our tests the cohesive energies of Th to Cm missed by up to 1 eV per atom.", "The density takes Pu's mass number as 244.", "A label such as K1 counts that element's sites, in the structure's order.", "The formation energy is relative to bcc K, hcp Sc (ferromagnetic in r²SCAN+rVV10, unlike the real metal; the moments lower that metal by about 40 meV per Sc atom), distorted δ-Pu (not its usual form, antiferromagnetic in r²SCAN+rVV10, unlike the real metal) and orthorhombic S₈.", "Our list of phases has no other structure of this formula, so none was compared.", "A partly filled 5f shell has several states in r²SCAN, and a calculation can end in one that is up to 0.1 eV per atom above the lowest, with another gap and another ranking of the magnetic orders.", "The moments on plutonium are the spins alone, without the orbital moment, which opposes the spin and is usually as large or larger. The real moments on plutonium, and their order, may be quite different, or they may vanish. With five 5f electrons plutonium's real moment is about 1 μB at most, and with six it is zero, so a larger spin here doesn't mean a larger real moment.", "Plutonium has no stable isotope, so this crystal is radioactive.", "Its gap is called direct or indirect in the zone of the magnetic cell, which is 4 times as large as the crystal's primitive cell and folds its bands. r²SCAN puts the filled 5f levels of plutonium too high and the empty ones too low, so the real gap may be much wider than r²SCAN's.", "With spin–orbit coupling a gap in r²SCAN+rVV10 is usually too narrow, so it needn't be nearer the real one than the gap without.", "r²SCAN+rVV10 can choose the wrong magnetic order, or give one to a crystal that really has none."], "caution": "Some of these results are doubtful; see the notes after them.", "structure": {"cell": {"a": 6.986, "b": 12.099, "c": 7.591, "beta": 107.86}, "sites": [["K", "2a", 0, 0, 0], ["K", "4g", 0, 0.3311, 0], ["Sc", "2d", 0, 0.5, 0.5], ["Pu", "4h", 0, 0.1664, 0.5], ["S", "4i", 0.2514, 0, 0.7018], ["S", "8j", 0.2255, 0.3418, 0.7015]], "relaxed_in": "r²SCAN+rVV10", "before_relaxation": {"source": "a calculated one from the Alexandria database", "space_group": "C2/m", "cell": {"a": 6.968, "b": 12.071, "c": 7.685, "beta": 107.62}, "sites": [["K", "2a", 0, 0, 0], ["K", "4g", 0, 0.3322, 0], ["Sc", "2d", 0, 0.5, 0.5], ["Pu", "4h", 0, 0.1666, 0.5], ["S", "4i", 0.2454, 0, 0.6976], ["S", "8j", 0.2262, 0.3397, 0.6977]]}}, "values": {"formation_energy_eV_per_atom": -1.989, "energy_above_hull_meV_per_atom": 11, "cohesive_energy_eV_per_atom": 4.73, "band_gap_eV": 0.89, "gap_is_direct": true, "least_direct_gap_eV": 0.89, "density_g_per_cm3": 4.58, "volume_Å3_per_atom": 25.44, "magnetic_order": "antiferromagnetic", "kind_of_order_is_decided_in_this_method": true, "net_moment_μB_per_formula_unit": 0.0, "formation_energy_with_spin_orbit_eV_per_atom": -1.978, "band_gap_with_spin_orbit_eV": 0.72, "dimensions_of_bonding": 3, "is_polar": false, "nearest_neighbours_Å": {"Sc–S": 2.64, "Pu–S": 2.8, "K–S": 3.13}, "neighbours": {"K1": "6 S (4 at 3.13 and 2 at 3.26 Å) [KS₆ octahedron, angles 75 to 105°]", "K2": "6 S (2 at 3.13, 2 at 3.15 and 2 at 3.24 Å) [KS₆ octahedron, angles 75 to 102°]", "Sc": "6 S (2 at 2.64 and 4 at 2.65 Å) [ScS₆ octahedron]", "Pu": "6 S at 2.80 Å [PuS₆ octahedron, angles 82 to 95°]", "S1": "1 Sc at 2.64 Å, 2 Pu at 2.80 Å and 3 K (2 at 3.15 and 1 at 3.26 Å)", "S2": "1 Sc at 2.65 Å, 2 Pu at 2.80 Å and 3 K (2 at 3.13 and 1 at 3.24 Å)"}, "lowest_mixture_of_other_formulas": [{"formula": "KPuS2", "space_group": "R-3m", "share_of_atoms": 0.667, "formation_energy_eV_per_atom": -1.972, "structure_is_by_analogy": true}, {"formula": "KScS2", "space_group": "R-3m", "share_of_atoms": 0.333, "formation_energy_eV_per_atom": -2.056}], "energy_above_that_mixture_meV_per_atom": 11}, "notes_on_the_results": {"notes": ["Through its 6 S, Sc shares edges with 6 Pu. Through its 6 S, Pu shares edges with 3 Sc and 3 Pu. That count leaves out K.", "In its magnetic order, a distortion shifts atoms by up to 0.02 Å, which is averaged out in the structure that is given.", "Its band edges weren't searched for again with spin–orbit coupling, so its gap with that may be too wide."]}, "run_times": {"relaxation_and_ground_state": ["The learned potential PET-OMat, first guess at the structure, which DFT may not use (12 atoms): 8 s on 4 vCPUs (AMD EPYC).", "r²SCAN+rVV10 single point (12 atoms, 40 k-points, spin-polarised): 2.1 min on 4 vCPUs (Intel Xeon).", "r²SCAN+rVV10 single point, 19 runs (spin-polarised): from 20 s (12 atoms, 63 k-points, light settings) to 2.7 min (48 atoms, 24 k-points, light settings) on 16 vCPUs (Intel Xeon), summing to 22 min.", "r²SCAN+rVV10 single point (48 atoms, 48 k-points, spin-polarised): 20 min on 32 vCPUs (Intel Xeon).", "r²SCAN+rVV10 relaxation, 4 runs (spin-polarised): from 2.0 min (24 atoms, 30 k-points, 5 steps) to 18 min (48 atoms, 18 k-points, 6 steps) on 16 vCPUs (Intel Xeon), summing to 29 min.", "r²SCAN+rVV10 single point with band energies, 2 runs (48 atoms, 48 k-points, spin-polarised): 12 min (bands at 36 k-points) and 15 min (bands at 55 k-points) on 32 vCPUs (Intel Xeon).", "r²SCAN+rVV10 single point with band energies (48 atoms, 12 k-points, bands at 14 k-points, spin-polarised): 9.3 min on 16 vCPUs (AMD EPYC).", "r²SCAN+rVV10+SOC single point with band energies (48 atoms, 12 k-points, bands at 14 k-points): 76 min on 32 vCPUs (Intel Xeon).", "Together these used 81 vCPU-hours."]}}